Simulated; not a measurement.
{"series": "Substitutes for C, and its vacancy, at the basal 30° Shockley partial (Si core) in 4H-SiC", "what_changes": "the defect", "about": "These values are gathered from the members' own records, and the series may have further members that aren't given here. A pair of members is compared in the methods that have both. The methods disagree on it if two put it in opposite orders, each by more than any stated margin, and it's otherwise too close to tell if one is within that margin. Signs are counted likewise. A percentage is null where the mean size is within the margin. Agreement between methods doesn't show that they're right.", "quantities": [{"quantity": "the binding energy at the best place found, with the Fermi level at mid-gap unless a note says otherwise, in eV (positive for attraction)", "methods_and_checks": ["Plane-wave PAW DFT, on periodic arrays of dislocations 1 to 4 nm apart. r²SCAN relaxed the structures, and the other methods are single points. This kind of calculation missed its small check against measurements. In Si, r²SCAN binds neutral O 44% and neutral B 90% more strongly than measured, and neutral Au 53% more weakly, though measurements average over sites. A weaker check of sites, mostly against images of nitride alloys, passed with 9 of 10: in eight cases in GaN, AlN and diamond (four from one experiment) r²SCAN puts the solute on the observed side of the core, as its size alone would, and in GaN it picks the dislocation that gathers more Al, but not the one that gathers more Mg. Binding energies in other hosts, and the charge levels, are unchecked."], "members": [{"member": "vacancy", "note": "Its charge is 0 at the core and +2 in the perfect crystal.", "r²SCAN": 2.27, "HSE06": 2.06, "dielectric-dependent r²SCAN hybrid": 2.18}, {"member": "B", "note": "Its charge is −1 at the core and −1 in the perfect crystal.", "r²SCAN": 0.53, "HSE06": 0.54, "dielectric-dependent r²SCAN hybrid": 0.55}, {"member": "N", "note": "Its charge is +1 at the core and +1 in the perfect crystal.", "r²SCAN": 0.25, "HSE06": 0.25, "dielectric-dependent r²SCAN hybrid": 0.26}, {"member": "O", "note": "Its charge is +1 at the core and +2 in the perfect crystal.", "r²SCAN": 0.63, "HSE06": 0.48, "dielectric-dependent r²SCAN hybrid": 0.64}, {"member": "F", "note": "Its charge is +1 at the core and +1 in the perfect crystal.", "r²SCAN": 1.82, "HSE06": 1.81, "dielectric-dependent r²SCAN hybrid": 1.88}, {"member": "Si", "r²SCAN": 1.41, "HSE06": 1.41, "dielectric-dependent r²SCAN hybrid": 1.44}, {"member": "P", "note": "Its charge is +1 at the core and +1 in the perfect crystal.", "r²SCAN": 0.99, "HSE06": 0.97, "dielectric-dependent r²SCAN hybrid": 1.01}, {"member": "S", "note": "Its charge is +2 at the core and +2 in the perfect crystal.", "r²SCAN": 0.83, "HSE06": 0.81, "dielectric-dependent r²SCAN hybrid": 0.85}, {"member": "Cl", "note": "Its charge is +3 at the core and +3 in the perfect crystal.", "r²SCAN": 1.01, "HSE06": 0.96, "dielectric-dependent r²SCAN hybrid": 1.01}], "agreement": {"margin": 0.03, "all methods": {"on_each_member's_sign": {"agree": 9, "disagree": 0}, "on_each_pair's_order": {"agree": 34, "disagree": 1, "too_close_to_tell": 1}}, "HSE06 against r²SCAN": {"on_each_member's_sign": {"agree": 9, "disagree": 0}, "on_each_pair's_order": {"agree": 34, "disagree": 1, "too_close_to_tell": 1}, "mean_difference": -0.05, "mean_absolute_difference_as_percent_of_the_mean_size": 4.8, "mean_absolute_difference_in_changes_between_members_as_percent_of_their_mean_size": 10.5}, "dielectric-dependent r²SCAN hybrid against r²SCAN": {"on_each_member's_sign": {"agree": 9, "disagree": 0}, "on_each_pair's_order": {"agree": 35, "disagree": 0, "too_close_to_tell": 1}, "mean_difference": 0.00889, "mean_absolute_difference_as_percent_of_the_mean_size": 2.7, "mean_absolute_difference_in_changes_between_members_as_percent_of_their_mean_size": 5.3}}}]}